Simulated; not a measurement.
{"formula": "Co3Al4", "space_group": "R-3m", "property": "plasma frequency and Fermi velocity", "method": {"name": "r²SCAN", "program": "The DFT code and BoltzTraP2 26.3.1", "known_error": "In our tests on 28 metals, its plasma frequencies missed the measured ones by 13% in the median and were mostly too high, most of all in the magnets Fe and FeSn, at 1.7 and 2.6 times the measured."}, "notes": ["BoltzTraP2 interpolated the bands from 663 irreducible k-points. The sums over the Fermi surface are at 300 K, without spin–orbit coupling. The plasma frequency is Drude's, unscreened. All electrons are taken to have one mean free path λ, which isn't calculated. Correlations that make electrons heavier are left out.", "These are the figures of the magnetic order that is given, and can change much with that order.", "The remaining notes are on the crystal's structure and ground state.", "r²SCAN puts the magnetic metals Cr, Fe and Co too low in energy beside many of their compounds, so one that has been made can seem unstable, most of all where that element is among its competing phases.", "r²SCAN can give a metal moments that are too large, or that the real one lacks, and can choose the wrong order."], "structure": {"cell": {"a": 4.083, "c": 17.849}, "sites": [["Co", "3a", 0, 0, 0], ["Co", "6c", 0, 0, 0.4335], ["Al", "6c", 0, 0, 0.1333], ["Al", "6c", 0, 0, 0.2923]], "relaxed_in": "r²SCAN", "starting_structure": "a calculated one from the Open Quantum Materials Database"}, "values": {"plasma_frequency_eV": 5.24, "rms_fermi_velocity_1e5_m_per_s": 6.3, "resistivity_times_mean_free_path_1e-16_ohm_m2": 14.9, "lowest_plasma_frequency_eV": 4.63, "highest_plasma_frequency_eV": 5.52, "resistivity_times_mean_free_path_along_best_axis_1e-16_ohm_m2": 13.3, "resistivity_times_mean_free_path_along_worst_axis_1e-16_ohm_m2": 19.7, "spin_polarisation_of_current_percent": 81}, "ground_state": {"method": "r²SCAN", "program": "dft", "energy_above_hull_meV_per_atom": 69, "magnetic_order": "ferromagnetic"}, "notes_on_the_results": {"notes": ["The plasma frequency is 5.52 eV in the ab plane and 4.63 along c, with a root mean square of 5.24.", "The resistivity times λ is 13.3 × 10⁻¹⁶ Ω m² in the ab plane and 19.7 along c, with a harmonic mean of 14.9.", "The mean plasma frequency is 4.98 eV for the majority spin and 1.62 eV for the minority spin, which add in squares. In these sums the two spins have 0.12 and 0.21 states per eV and atom, with root-mean-square velocities of 9.91 and 2.44 × 10⁵ m/s. With one relaxation time, the current's spin polarisation is 81%, in favour of the majority spin."]}, "run_times": {"this_property": ["r²SCAN single point with band energies, 5 runs (7 atoms, 1,323 k-points, spin-polarised): from 9 s (bands at 98 k-points) to 19 s (bands at 663 k-points) on 16 vCPUs (AMD EPYC), summing to 73 s.", "BoltzTraP2, band interpolation and Boltzmann transport, 3 runs (7 atoms, 8 bands): from 13 s (98 irreducible k-points) to 14 s (663 irreducible k-points) on 4 vCPUs (AMD EPYC), summing to 40 s.", "Together these used 22 vCPU-minutes."]}}